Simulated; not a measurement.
{"step": "Al(Cp)* → Al* + (Cp)*", "abbreviations": {"Cp": "cyclopentadienyl, C5H5"}, "face": "CoAl(110)", "about": "Part of a network of reactions for the thermal atomic layer deposition of CoAl on itself. The slab was cut from the crystal at rev-vdW-DF2's lattice (a = 2.839 Å), and is 6.2 Å thick, with its lowest 50% of atoms held and Al and Co outermost. It's the face that NiAl and RhAl have lowest in rev-vdW-DF2, and its surface energy is 5% above that of CoAl's own lowest, (210), at the middle of the film's range of chemical potentials. In rev-vdW-DF2's tests of this slab with Cl, CO and an adatom, a finer k-mesh than the energies' moved an energy of adsorption by up to 0.02 eV (0.8%), a wider cell (where the site was the same) by 0.006 eV (0.3%), and more held layers by 0.04 eV (1.9%), where the percentages are of those energies' mean size. The clean slab has no moment in rev-vdW-DF2, but r²SCAN+rVV10 has a magnetic state that is 41 meV an atom lower, which isn't used.", "method": "Plane-wave PAW DFT in our DFT code. rev-vdW-DF2 made the structures and vibrations, from starts that learned potentials proposed, and r²SCAN+rVV10, optB88-vdW and RPBE are single points on those structures. optB88-vdW is close kin to rev-vdW-DF2, so their agreement shows little, and RPBE has no dispersion, so it binds large fragments too weakly. A star marks what is adsorbed. Each fragment is alone in its cell on a clean face, where a film that grows is crowded and rough. Energies are electronic, with no zero-point energy unless they say so. The slab is Al32Co32, with its lowest 32 atoms held, in a cell of 0.91 nm² by 22.5 Å, with a dipole correction. Its k-mesh is 2×2 shifted for structures and 3×3 shifted for energies, which are extrapolated from a Gaussian smearing of 0.2 eV. Each energy had a search for lower electronic states. rev-vdW-DF2's also tested for a magnet, and the other methods have spin only where it found one. Wavenumbers are with the slab held still, so by the reduced mass the stretch of a bond to one of its atoms is too low, by up to about half where that atom is much the lighter. Reactants and products are each at their lowest found, and apart, from runs that aren't among those timed here. Free molecules and solids were relaxed in rev-vdW-DF2 too, in cells and meshes of their own, and each method has one cutoff for them and the slab. Atoms count as bonded within 1.22 times the sum of their covalent radii plus 0.1 Å, and hollows of different stacking aren't told apart.", "search": "The learned potential PET-MAD began 32 scans, and refined the lowest, which it also tried at 24 other places. Another learned potential climbed from 32 copies of the lowest tops. DFT tried 4 of the lowest paths, and a lower one may exist. Moves between sites and conformers are taken to be faster than the step. One calculator jumped between all these structures, which is the likely cause of any warning on its trajectory's energy.", "known_errors": ["Against 15 barriers of small molecules on Ru, Rh, Ir and NiAl, derived from measurements (three are those of functionals that match molecular beams, one of them RPBE), the mean absolute error was 0.41 eV (46% of the mean size) in rev-vdW-DF2, 0.50 (55%) in r²SCAN+rVV10, 0.35 (39%) in optB88-vdW and 0.16 (18%) in RPBE. On average rev-vdW-DF2 put the 7 from the gas 0.56 eV (77%) too low, the 5 splittings on the surface 0.29 eV (31%) too low and the 3 recombinations 0.28 eV (22%) too high. In rev-vdW-DF2, 29 differences between them of over 0.2 eV (0.87 on average) were 58% off, and 86% had the right sign. So rev-vdW-DF2 missed our pass mark (0.2 eV and 25%, with differences under 50% off and 85% right in sign). RPBE met it. Trends between faces are barely tested. No measured case had a halogen, a precursor or a large ligand, or was on Mo or a silicide.", "In all 26 whole reactions that were checked against tabulated enthalpies (of metal halides, carbonyls and RuO₄), all four methods put the way from the gaseous precursor to the film too far uphill, by a mean 1.6 to 1.9 eV a molecule (47% to 57% of the mean size). Their spread doesn't show this error, and how it's shared among the steps is unknown.", "A random 162 steps were searched again on PET-MAD alone, about three times as hard and from another seed. In rev-vdW-DF2 its top was over 0.1 eV lower (about 14% of a typical barrier) in 24, and that much higher in 11. Only 10 of the lower ones were converged saddles that lead to the products, and those were at most 0.5 eV lower.", "As a test of the program alone, VASP made r²SCAN+rVV10 single points on the same structures for 1099 steps of smaller fragments without spin. Its barriers differed from our DFT code's by a mean 0.004 eV (0.6% of their mean size), and by at most 0.03."], "outcome": "The top is a saddle that was converged on DFT's forces, with a negative curvature along its mode. DFT relaxations from its two sides gave the structures before and after it. Those could stop at 0.05 eV/Å, so either may be a shelf and no true minimum.", "top_above_the_reactants_eV": {"rev-vdW-DF2": 0.97, "r²SCAN+rVV10": 1.1, "optB88-vdW": 1.02, "RPBE": 1.55, "range": "0.58 eV, 50% of their mean size (0.13 eV without RPBE)"}, "top_above_the_free_molecule_eV": {"rev-vdW-DF2": -2.03, "r²SCAN+rVV10": -2.4, "optB88-vdW": -1.92, "RPBE": -0.76, "range": "1.64 eV, 92% of their mean size (0.48 eV without RPBE)", "signs": "agree"}, "reaction_energy_eV": {"rev-vdW-DF2": 0.36, "r²SCAN+rVV10": 0.35, "optB88-vdW": 0.53, "RPBE": 1.15, "range": "0.80 eV, 134% of their mean size (0.18 eV without RPBE)", "signs": "agree"}, "rates": {"about": "By transition-state theory, at kT/h over the highest in free energy of the top and the two sides, with no tunnelling, diffusion or count of equivalent paths. Where two fragments meet, a constant is per site, and is to be multiplied by both coverages. The adsorbate's atoms vibrate harmonically on a rigid slab, with imaginary modes and those under 50 cm⁻¹ raised to that, which understates the entropy of what is loosely bound.", "°C": [200, 300, 400], "forward": {"rev-vdW-DF2_zero_point_change_to_the_top_eV": -0.09, "rev-vdW-DF2_prefactor_over_the_top_at_300_°C_per_s": "7.1e+11", "log10_rate_constant_per_s": {"rev-vdW-DF2": [2.4, 4.1, 5.3], "r²SCAN+rVV10": [1.1, 3.0, 4.3], "optB88-vdW": [1.9, 3.7, 4.9], "RPBE": [-3.7, -1.0, 1.0], "range": [6.1, 5.1, 4.3], "range_without_RPBE": [1.3, 1.1, 1.0]}}, "backward": {"rev-vdW-DF2_zero_point_change_to_the_top_eV": -0.02, "rev-vdW-DF2_prefactor_over_the_top_at_300_°C_per_s": "2.3e+13", "log10_rate_constant_per_s": {"rev-vdW-DF2": [7.0, 8.1, 8.9], "r²SCAN+rVV10": [5.6, 7.0, 7.9], "optB88-vdW": [8.3, 9.2, 9.8], "RPBE": [9.3, 10.0, 10.6], "range": [3.7, 3.0, 2.7], "range_without_RPBE": [2.7, 2.2, 1.9]}}, "from_the_gas": {"about": "Of an ideal gas that is trapped at every collision, and then either leaves or takes this step, on 15 sites a nm².", "collisions_per_site_and_s_at_10_Pa": [8400.0, 7600.0, 7100.0], "log10_chance_per_collision": {"rev-vdW-DF2": [0.0, 0.0, 0.0], "r²SCAN+rVV10": [0.0, 0.0, 0.0], "optB88-vdW": [0.0, 0.0, 0.0], "RPBE": [0.0, 0.0, 0.0], "range": [0.0, 0.0, 0.0], "range_without_RPBE": [0.0, 0.0, 0.0]}}}, "in_rev-vdW-DF2": {"apart": {"Al(Cp)*": "Al to 2 Al and 2 Co", "Al*": "Al to 2 Al and 2 Co", "(Cp)*": "C to 1 Al; C to 1 Co (×2); C to 1 Al and 1 Co (×2)"}, "along_the_path": {"before": {"eV_against_the_top_on_the_structures_mesh": -0.34, "parting_Al1–C2_Å": 2.16, "bonded": "Al to 2 Al and 2 Co; C to 1 Co; H to 1 Co"}, "top": {"eV_against_the_top_on_the_structures_mesh": 0.0, "parting_Al1–C2_Å": 2.56, "bonded": "Al to 2 Al and 2 Co; C to 1 Al; C to 1 Co"}, "after": {"eV_against_the_top_on_the_structures_mesh": -0.11, "parting_Al1–C2_Å": 3.15, "bonded": "Al to 2 Al and 2 Co; C to 1 Al; C to 1 Al and 1 Co; H to 1 Co; C to 1 Co"}}, "at_the_top": {"bonds_to_the_slab_Å": {"Al1–Co(s)": [2.26, 2.36], "Al1–Al(s)": [2.66, 2.84], "C6–Al(s)": [2.5], "C8–Co(s)": [2.17]}, "own_bonds_Å": {"C2–C4": 1.43, "C4–C6": 1.41, "C6–C8": 1.46, "C2–C10": 1.41, "C8–C10": 1.43}, "bader_charge_e": 0.43, "bader_charges_e": {"Al1": 0.99, "C2": -0.23, "C4": -0.09, "C6": -0.23, "C8": -0.14, "C10": -0.07}, "work_function_eV": {"clean": 5.0, "with_it": 4.06}, "d_band_centre_of_the_bonded_atoms_when_clean_eV": -0.72, "largest_move_of_a_slab_atom_Å": 0.2, "wavenumbers_cm-1": "71i 66 115 130 148 176 196 243 312 550 572 638 693 748 789 801 834 845 953 992 1033 1036 1075 1214 1301 1329 1369 1400 2853 3048 3053 3118 3131", "structure_Å": "Al1 0.00 0.00 1.66; C2 0.71 -1.97 3.13; H3 0.32 -1.25 3.86; C4 0.02 -3.16 2.73; H5 -1.03 -3.38 2.90; C6 0.96 -4.01 2.11; H7 0.83 -5.11 1.98; C8 2.25 -3.33 2.08; H9 3.19 -3.87 2.19; C10 2.06 -2.07 2.74; H11 2.85 -1.36 2.96; Al(s) -1.75 1.44 -0.05; Al(s) 1.69 -0.94 -0.17; Co(s) 0.77 1.37 -0.10; Co(s) -0.86 -0.91 -0.22; Al(s) -0.10 -3.17 0.00; Co(s) 2.43 -3.25 -0.09"}}, "notes": ["No barrier was sought between the gas and its adsorbed state."], "run_times": ["a search for a fragment's poses with the learned potential PET-MAD (75 atoms): 476 s on 16 vCPUs (AMD EPYC).", "a search for a step's saddles with the learned potential PET-MAD (75 atoms): 1,497 s on 16 vCPUs (AMD EPYC).", "rev-vdW-DF2 search for a saddle and its ends in our DFT code, with the learned potential PET-MAD choosing the steps, 2 runs (75 atoms): 350 to 607 s each on 16 vCPUs (AMD EPYC).", "rev-vdW-DF2 relaxation of a slab in our DFT code (64 atoms): 17 s on 16 vCPUs (AMD EPYC).", "rev-vdW-DF2 single point on a slab in our DFT code, with a search for lower electronic states, 3 runs (64 to 75 atoms): 11 to 540 s each on 16 vCPUs (AMD EPYC).", "r²SCAN+rVV10 single point on a slab in our DFT code, with a search for lower electronic states, 2 runs (64 to 75 atoms): 62 to 114 s each on 16 vCPUs (AMD EPYC).", "optB88-vdW single point on a slab in our DFT code, with a search for lower electronic states, 2 runs (64 to 75 atoms): 23 to 53 s each on 16 vCPUs (AMD EPYC).", "RPBE single point on a slab in our DFT code, with a search for lower electronic states, 2 runs (64 to 75 atoms): 15 to 33 s each on 16 vCPUs (AMD EPYC).", "searches for saddles and their ends with a learned potential, and not DFT (75 atoms): 32 s on one shared H100.", "rev-vdW-DF2 force constants of an adsorbate by finite differences in our DFT code, 2 runs (75 atoms): 476 to 489 s each on 16 vCPUs (AMD EPYC)."]}